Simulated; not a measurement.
{"formula": "MoS2", "space_group": "P6_3/mmc", "property": "point defect", "of": {"defect": "Cl on S's site"}, "method": {"name": "HSE06 supercell at one k-point, with the atoms held where r²SCAN+rVV10 left them after a search in PBEsol, and corrected for its size", "program": "VASP 6.6.1, with our DFT code for the band gap and the permittivities, and pydefect 0.10.1 for the correction", "known_error": "Twenty donors' levels were 0.13 eV from measured ones on average, but the eight deeper than 0.1 eV were 0.3 off and the worst 1.2."}, "notes": ["Charges from +1 to −1 were calculated, in a supercell of 54 atoms whose images lie 9.5 Å apart. There, at one mean-value k-point, away from Γ, VASP relaxed eleven defect structures with PBEsol, and then, with r²SCAN+rVV10, the best at each charge that the defect held. A relaxation stops, often at its first step in the second functional, once it is predicted to gain under 4 meV more in the first or 8 meV in the second, and that gain is counted. One that runs out of steps may have up to 50 meV left. The size correction (after Kumagai and Oba) uses a static permittivity of 4.2 to 13.5 by axis.", "Only the nearest neighbours are listed, so longer bonds may be left out.", "The remaining notes are on the crystal's structure and ground state.", "A crystal with this formula and space group has been made, but this one began from another, predicted structure, and needn't have the same arrangement of atoms.", "The gap in r²SCAN+rVV10 is typically 20 to 30% too narrow, by our tests."], "caution": "Some of these results are doubtful; see the notes after them.", "structure": {"cell": {"a": 3.171, "c": 13.567}, "sites": [["Mo", "2c", "1/3", "2/3", 0.25], ["S", "4e", 0, 0, 0.1353]], "relaxed_in": "r²SCAN+rVV10", "starting_structure": "a calculated one from the Alexandria database"}, "values": {"host_band_gap_eV": 1.75, "stable_charges": [1, 0], "further_charges_may_be_stable": true, "transition_levels": [{"charges": "+1/0", "above_valence_band_eV": 1.0, "below_conduction_band_eV": 0.74}]}, "ground_state": {"method": "r²SCAN+rVV10", "program": "our DFT code", "energy_above_hull_meV_per_atom": 24, "magnetic_order": "none"}, "notes_on_the_results": {"notes": ["The perfect crystal gains by a distortion that a defect or a carrier set off in another calculation, so it is probably unstable at 0 K, and these numbers are for the undistorted form.", "VASP then ran HSE06 on four of the defect's structures and on the perfect cell, with the atoms held. Those are the states that were stable in r²SCAN or might become so, and the hybrid hasn't tested any other charge. The valence-band top is the perfect cell's highest level, moved by r²SCAN's step from its k-point to the true top, and the gap of 1.7 eV is HSE06's by our DFT code.", "As the Fermi level rises through the gap, the defect's charge goes from +1 to 0. (+1/0) lies 1.00 eV above the valence-band top and 0.74 eV below the conduction-band bottom. No negative state was found to be stable in the gap (but no starting structure put a second electron into the first one's distortion).", "Counting from the valence-band top, the study from r²SCAN+rVV10's energies, in the same gap, has (+1/0) at 0.91 eV. That study's energy at a charge of 0 isn't plain r²SCAN's, whose self-interaction tends to spread a carrier. The trapped electron's energy is taken from its orbital, as calculated in the same structure without that carrier. Not all of that study's levels are settled.", "At a charge of +1, it has 3 Mo at 2.45 Å, where S had 3 Mo at 2.40 Å. At a charge of 0, with one unpaired electron and 65% of the atoms' spin on one Mo, it has 3 Mo at 2.47 to 2.74 Å, where S had 3 Mo at 2.40 Å.", "With self-interaction taken out, the study in r²SCAN traps an electron 0.84 eV from the conduction-band bottom, at a charge of 0. Methods can differ by half an eV or more on such a carrier, even on one structure.", "The remaining notes are on the crystal's structure and ground state.", "The crystal lies 24 meV per atom above another structure of this formula, a measured one (COD 1531960) in space group P6_3/mmc too but with its atoms arranged differently."]}, "run_times": {"this_property": ["Our DFT code, r²SCAN single point, 2 runs (6 atoms): 5 s (98 k-points) and 6 s (432 k-points) on 4 vCPUs (AMD EPYC).", "Our DFT code, r²SCAN single point with band energies, 4 runs (6 atoms): from 4 s (98 k-points, bands at 16 k-points) to 6 s (98 k-points, bands at 67 k-points) on 4 vCPUs (AMD EPYC), summing to 20 s.", "Our DFT code, HSE06 single point with band energies (6 atoms, 162 k-points, bands at 1 k-point): 23 s on 16 vCPUs (AMD EPYC).", "Our DFT code, r²SCAN DFPT Γ-point phonons, permittivity and Born charges with their ground state (6 atoms, 162 k-points, further k-points of its own for the field's response): 35 s on 4 vCPUs (AMD EPYC).", "pydefect, finite-size charge corrections, 16 runs: 2 to 3 s each on 4 vCPUs, summing to 36 s.", "Its runs, timed or not, include those on the perfect crystal, and the semilocal search for the defect's structures."]}}